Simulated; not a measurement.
{"formula": "HgGeSe", "space_group": "Pmn2_1", "property": "refractive index and optical absorption", "method": {"name": "r²SCAN+rVV10 by independent particles, moved to HSE06's gap, without excitons, local fields, phonons or spin–orbit coupling", "program": "dft", "known_error": "In our tests on 54 crystals with direct gaps over 1.2 eV, it missed the refractive index measured below the gap by 3% on average, while Abbe numbers were about a quarter too high, and absorption near the edge was often only half the measured."}, "notes": ["If p, d or f levels of Hg form a band edge, spin–orbit coupling mixes them, which can shrink the spread between polarisations.", "Coordinates of k are in the reciprocal axes of the conventional cell."], "caution": "Some of these results are doubtful; see the notes after them.", "structure": {"cell": {"a": 3.643, "b": 7.457, "c": 5.806}, "sites": [["Hg", "2a", 0, 0.0284, 0], ["Ge", "2a", 0, 0.6318, 0.3525], ["Se", "2a", 0, 0.6027, 0.7949]], "relaxed_in": "r²SCAN+rVV10", "starting_structure": "a calculated one from the Alexandria database"}, "values": {"refractive_index_at_long_wavelengths": 3.73, "electronic_permittivity": 13.9, "refractive_index_at_589_nm": 5.16, "refractive_index_at_589_nm_by_polarisation": {"along a": 4.87, "along b": 5.33, "along c": 5.31}, "birefringence_at_long_wavelengths": 0.345, "birefringence_at_589_nm": 0.454, "abbe_number": null, "onset_of_direct_absorption_at_1_per_μm_eV": 1.31, "onset_above_band_gap_eV": 0.77, "onset_of_direct_absorption_at_10_per_μm_eV": 1.93, "direct_absorption_at_589_nm_per_μm": 21, "efficiency_of_an_ideal_solar_cell_0.5_μm_thick_by_direct_absorption_percent": 8.6}, "ground_state": {"method": "r²SCAN+rVV10", "program": "dft", "energy_above_hull_meV_per_atom": 83, "magnetic_order": "none"}, "notes_on_the_results": {"notes": ["Every transition is moved up by 0.19 eV, which makes the least direct gap 1.30 eV, as in HSE06. The band gap in HSE06 is 0.54 eV, and without phonons nothing is absorbed between the two.", "The transition across r²SCAN+rVV10's least direct gap, at a point near k = (0, 0.06, 0.32), is allowed: its Kane energy 2|p|²/m is 1.8 eV, as a mean over polarisations (0.00 along a, 5.0 along b and 0.51 along c).", "Some polarisation reaches 1 per μm at 1.30 eV, and at 1.64 eV all of them do, a spread of 0.35 eV. By axis, it is first reached at 1.64 eV along a, 1.30 eV along b and 1.34 eV along c.", "Up to 8 eV, the mean ε₂, smoothed, has a peak of 23 at 2.6 eV.", "Light of 589 nm lies above the direct gap, so the index there is the real part of a complex one, which we haven't tested and which can change fast with the wavelength. The mean index rises by 0.1679 from 656 to 486 nm, for an Abbe number of 24.7, which doesn't count, since the crystal absorbs at or near those wavelengths.", "Sunlight (AM1.5G) offers 65.2 mA/cm² above the band gap of 0.54 eV, of which a film 500 nm thick on a mirror, with no reflection at its front, absorbs 35.2. With only the radiative loss of a perfect absorber with that gap, a film's efficiency would be 8.6%. That counts only direct absorption. With so indirect a gap a real film also absorbs with a phonon's help, as silicon does, and could be far more efficient.", "Spin–orbit coupling, which is left out, narrows the least direct gap by 0.09 eV, and may move the onsets by as much.", "The onsets share the error of HSE06's gap. In our tests on 27 semiconductors to which it gave under 1 eV, HSE06 missed the measured gap by 0.2 eV on average.", "The remaining notes are on the crystal's structure and ground state.", "The crystal's relaxation moved far from the starting structure.", "Another structure of this formula, one from Alexandria in space group P2_1/m, lies 11 meV per atom below the crystal.", "In r²SCAN+rVV10, a gap as narrow as this crystal's is often half the real one, or less."]}, "run_times": {"this_property": ["HSE06 single point with band energies (6 atoms, 108 k-points, bands at 6 k-points): 69 s on 16 vCPUs (AMD EPYC).", "r²SCAN+rVV10 single point with independent-particle optics, 2 runs (6 atoms, 200 k-points): 27 s (1 k-point for the optics, 10 empty bands) and 5.4 min (30 empty bands) on 4 vCPUs (AMD EPYC).", "Together these used 42 vCPU-minutes."]}}